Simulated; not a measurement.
{"formula": "InAl3P4", "space_group": "P-43m", "property": "core-level shift in X-ray photoemission", "of": {"line": "In 3d", "reference": "indium, in space group 139"}, "method": {"name": "r²SCAN without spin–orbit coupling, with a core electron taken out of one atom in a supercell of 32 atoms, and the valence electrons relaxed (ΔSCF). Our own script subtracts the reference crystal's result", "program": "VASP 6.6.1, with our DFT code and pydefect 0.10.1 for a charged supercell's images", "known_error": "In our tests on 31 lines of mostly covalent crystals with a gap and no oxygen or halogen, it missed the measured shifts by 0.3 eV on average, usually too high, and by about 0.9 in diamond, AlN and ZnS, while in ionic oxides most shifts were about 1 eV too high."}, "notes": ["The hole leaves the supercell charged. The screening part includes a correction of +0.30 eV for its periodic images, with the electrons' permittivity of 7.8 that our DFT code gives in r²SCAN.", "Counted from the valence band's top, as the known error's measurements of such crystals are too, a shift tells as much of that top as of the atom's charge. Counted from the Fermi level, as most spectra are, the line would lie higher by up to that top's real distance from the conduction band. The top is r²SCAN's, whose error differs between kinds of state, so a small shift between two crystals with unlike tops may be the functional's.", "A positive shift is a higher binding energy than the reference's. The initial-state part is from the level's depth in the ground state, and the screening part is positive where the hole is screened less well than in the reference. Satellites, vibrations and surfaces are left out.", "The level's depth is from the crystal's own cell, and the screening part from two runs of the supercell with the same settings, with the hole and without. There the hole's atom is a species of its own, and the others may have softer PAW files.", "The reference was calculated at its measured structure.", "The remaining notes are on the crystal's structure and ground state.", "The gap in r²SCAN is typically 20 to 30% too narrow, by our tests."], "structure": {"cell": {"a": 5.58}, "sites": [["In", "1a", 0, 0, 0], ["Al", "3c", 0, 0.5, 0.5], ["P", "4e", 0.261, 0.261, 0.261]], "relaxed_in": "r²SCAN", "starting_structure": "an ordered model of a disordered alloy, made by putting other elements into a structure from the Materials Project or the Crystallography Open Database and relaxing it with the learned potential PET-OMat"}, "values": {"binding_energy_from_the_valence_band_top_eV": 443.44, "binding_energy_shift_eV": -0.46, "initial_state_part_eV": -1.13, "screening_part_eV": 0.66, "counted_from": "the valence band's top", "reference_counted_from": "the Fermi level"}, "ground_state": {"method": "r²SCAN", "program": "our DFT code", "energy_above_hull_meV_per_atom": 12, "magnetic_order": "none"}, "run_times": {"this_property": ["Our DFT code, r²SCAN DFPT permittivity and Born charges with their ground state (8 atoms, 108 k-points, further k-points of its own for the field's response): 14 s on 4 vCPUs (AMD EPYC).", "pydefect, image-charge correction: 2 s on 4 vCPUs (AMD EPYC).", "Its runs, timed or not, include those on its reference."]}}